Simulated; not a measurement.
{"formula": "Cu2CdSnSe4", "space_group": "I-42m", "property": "the gap and the moments in HISS, a hybrid with two range separations", "method": {"name": "a middle-range hybrid, starting from the crystal as relaxed in r²SCAN", "program": "dft", "run_in": "HISS", "in_general": "HISS has exact exchange only at middle range (Lucero et al., 2012). Spin–orbit coupling and zero-point motion are left out. Allowing for those, in our tests it usually beat HSE06 in main-group semiconductors above 1.5 eV (tetrahedral ones mostly within 0.3), copper and silver halides, and wide-gap ionic crystals, though there it stays too narrow. Narrower gaps were too wide, and transition-metal oxides' by up to 3 eV. The DFT code gives the levels and the moments, and our own scripts find the band edges among them.", "caveats": ["The authors of HISS fitted its three parameters partly to the band gaps of a small set of solids, and this crystal may have been among them."]}, "notes": ["The DFT code calculated the crystal as relaxed in r²SCAN, with no atom moved, in HISS, which has exact exchange only at middle range, on PBE: at most 36%, where two electrons are 0.8 Å apart, and none where they meet or are far apart."], "structure": {"cell": {"a": 5.853, "c": 11.467}, "sites": [["Cu", "4d", 0, 0.5, 0.25], ["Cd", "2a", 0, 0, 0], ["Sn", "2b", 0, 0, 0.5], ["Se", "8i", 0.2441, 0.2441, 0.3595]], "relaxed_in": "r²SCAN", "starting_structure": "a measured one from the Crystallography Open Database"}, "values": {"band_gap_by_HISS_in_eV": 1.0, "excess_of_the_least_direct_gap_over_the_band_gap_by_HISS_in_eV": 0}, "notes_on_the_results": {"notes": ["Band gap (HISS): 1.00 eV, direct, at Γ.", "Band gap (r²SCAN): none, or under 0.05 eV, as the valence and conduction bands touch or nearly do. The density of states at the Fermi level, averaged over about 0.1 eV, is under 0.02 per eV per atom."]}, "run_times": {"this_calculation": ["HISS single point with band energies, 2 runs (8 atoms, 75 k-points, bands at 3 k-points): 55 s to 1.7 min each on 16 vCPUs (AMD EPYC)."]}}